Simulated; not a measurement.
{"formula": "Cr2V4O13", "space_group": "P2_1/c", "property": "electric field gradients and quadrupole couplings", "method": {"name": "r²SCAN+U (U = 1 eV on Cr and 1 eV on V)", "program": "dft", "known_error": "In our tests on 74 crystals, none a known magnet or with a U, 83 quadrupole couplings lay typically 10% from the measured ones, but small ones can be far off, and in four salts with nearly degenerate d orbitals Fe's Mössbauer splittings were mostly 1.6 to 3 times too large."}, "notes": ["The gradients are for atoms at rest. Vzz is the tensor's principal value of largest size. A coupling is the size of eQVzz/h, for the isotope's tabulated quadrupole moment Q (Stone, IAEA, INDC(NDS)-0833, 2021). A site's number counts its element's sites in the structure's order.", "The gradients are those of the magnetic state, whose order, uneven filling of the orbitals or slight distortion can give a site a gradient or an asymmetry that the structure's symmetry forbids. Where it makes a site's atoms differ, the largest is given. An NQR line leaves out the hyperfine field of that order, which would split it.", "The remaining notes are on the crystal's structure and ground state.", "In our tests on oxides, the gap in r²SCAN with a U missed measured ones by 0.5 eV on average, and was about as often too wide as too narrow.", "r²SCAN+U can choose the wrong magnetic order, or give one to a crystal that really has none."], "caution": "Some of these results are doubtful; see the notes after them.", "structure": {"cell": {"a": 8.292, "b": 9.323, "c": 14.516, "beta": 102.6}, "sites": [["Cr", "4e", 0.1896, 0.0012, 0.0156], ["Cr", "4e", 0.3127, 0.5012, 0.9921], ["V", "4e", 0.0347, 0.2106, 0.5936], ["V", "4e", 0.2464, 0.2231, 0.8293], ["V", "4e", 0.3585, 0.7388, 0.6746], ["V", "4e", 0.4575, 0.7067, 0.4081], ["O", "4e", 0.0067, 0.1144, 0.0472], ["O", "4e", 0.1131, 0.2244, 0.7171], ["O", "4e", 0.1501, 0.634, 0.9261], ["O", "4e", 0.1585, 0.1159, 0.5414], ["O", "4e", 0.1772, 0.1123, 0.9007], ["O", "4e", 0.2164, 0.6172, 0.6292], ["O", "4e", 0.2743, 0.1146, 0.3769], ["O", "4e", 0.3444, 0.6169, 0.1068], ["O", "4e", 0.3551, 0.616, 0.4751], ["O", "4e", 0.3423, 0.7103, 0.2895], ["O", "4e", 0.3574, 0.1325, 0.0855], ["O", "4e", 0.4436, 0.1615, 0.8168], ["O", "4e", 0.4897, 0.6163, 0.9514]], "relaxed_in": "r²SCAN+U (U = 1 eV on Cr and 1 eV on V)", "starting_structure": "a calculated one from the Materials Project"}, "values": {"sites": {"Cr1": {"Vzz_1e21_V_per_m2": 1.1, "asymmetry": 0.54, "isotope": "53Cr", "quadrupole_coupling_size_MHz": 3.99, "highest_NQR_line_MHz": 2.09}, "Cr2": {"Vzz_1e21_V_per_m2": 0.57, "asymmetry": 0.4, "isotope": "53Cr", "quadrupole_coupling_size_MHz": 2.07, "highest_NQR_line_MHz": 1.06}, "V1": {"Vzz_1e21_V_per_m2": -1.85, "asymmetry": 0.84, "Vzz_axis": "towards a neighbouring O", "isotope": "51V", "quadrupole_coupling_size_MHz": 2.32, "highest_NQR_line_MHz": 0.46}, "V2": {"Vzz_1e21_V_per_m2": 3.6, "asymmetry": 0.31, "Vzz_axis": "towards a neighbouring O", "isotope": "51V", "quadrupole_coupling_size_MHz": 4.53, "highest_NQR_line_MHz": 0.961}, "V3": {"Vzz_1e21_V_per_m2": 3.82, "asymmetry": 0.77, "Vzz_axis": "at 84° to its shortest bond (to O)", "isotope": "51V", "quadrupole_coupling_size_MHz": 4.8, "highest_NQR_line_MHz": 0.964}, "V4": {"Vzz_1e21_V_per_m2": 1.34, "asymmetry": 0.88, "Vzz_axis": "at 89° to its shortest bond (to O)", "isotope": "51V", "quadrupole_coupling_size_MHz": 1.69, "highest_NQR_line_MHz": 0.332}, "O1": {"Vzz_1e21_V_per_m2": -4.42, "asymmetry": 0.48, "isotope": "17O", "quadrupole_coupling_size_MHz": 2.74, "highest_NQR_line_MHz": 0.789}, "O2": {"Vzz_1e21_V_per_m2": 4.9, "asymmetry": 0.3, "isotope": "17O", "quadrupole_coupling_size_MHz": 3.03, "highest_NQR_line_MHz": 0.894}, "O3": {"Vzz_1e21_V_per_m2": 3.39, "asymmetry": 0.61, "isotope": "17O", "quadrupole_coupling_size_MHz": 2.1, "highest_NQR_line_MHz": 0.592}, "O4": {"Vzz_1e21_V_per_m2": 3.74, "asymmetry": 0.64, "isotope": "17O", "quadrupole_coupling_size_MHz": 2.32, "highest_NQR_line_MHz": 0.651}, "O5": {"Vzz_1e21_V_per_m2": 3.45, "asymmetry": 0.59, "isotope": "17O", "quadrupole_coupling_size_MHz": 2.14, "highest_NQR_line_MHz": 0.605}, "O6": {"Vzz_1e21_V_per_m2": 3.33, "asymmetry": 0.64, "isotope": "17O", "quadrupole_coupling_size_MHz": 2.06, "highest_NQR_line_MHz": 0.579}, "O7": {"Vzz_1e21_V_per_m2": 3.09, "asymmetry": 0.68, "isotope": "17O", "quadrupole_coupling_size_MHz": 1.91, "highest_NQR_line_MHz": 0.533}, "O8": {"Vzz_1e21_V_per_m2": 3.48, "asymmetry": 0.85, "isotope": "17O", "quadrupole_coupling_size_MHz": 2.16, "highest_NQR_line_MHz": 0.585}, "O9": {"Vzz_1e21_V_per_m2": 3.81, "asymmetry": 0.61, "isotope": "17O", "quadrupole_coupling_size_MHz": 2.36, "highest_NQR_line_MHz": 0.664}, "O10": {"Vzz_1e21_V_per_m2": 4.5, "asymmetry": 0.51, "isotope": "17O", "quadrupole_coupling_size_MHz": 2.79, "highest_NQR_line_MHz": 0.799}, "O11": {"Vzz_1e21_V_per_m2": 3.29, "asymmetry": 0.6, "isotope": "17O", "quadrupole_coupling_size_MHz": 2.03, "highest_NQR_line_MHz": 0.575}, "O12": {"Vzz_1e21_V_per_m2": 3.6, "asymmetry": 0.43, "isotope": "17O", "quadrupole_coupling_size_MHz": 2.23, "highest_NQR_line_MHz": 0.648}, "O13": {"Vzz_1e21_V_per_m2": -4.27, "asymmetry": 0.64, "isotope": "17O", "quadrupole_coupling_size_MHz": 2.64, "highest_NQR_line_MHz": 0.742}}}, "ground_state": {"method": "r²SCAN+U", "program": "dft", "energy_above_hull_meV_per_atom": 0, "magnetic_order": "antiferromagnetic"}, "notes_on_the_results": {"notes": ["By Löwdin's projections, V1's d orbitals hold 3.22 electrons, and dxy + dx²−y² − (dxz + dyz)/2 − dz² is −0.05, with z along the axis of Vzz; V2's d orbitals hold 3.22 electrons, and dxy + dx²−y² − (dxz + dyz)/2 − dz² is +0.13, with z along the axis of Vzz; V3's d orbitals hold 3.22 electrons, and dxy + dx²−y² − (dxz + dyz)/2 − dz² is +0.17, with z along the axis of Vzz. These counts move charge from anions to cations, so they compare only between sites with like neighbours, and to about 0.03 electron. A positive imbalance makes Vzz more positive, but uneven p orbitals, which aren't counted, often outweigh it.", "Where the asymmetry is near 1, Vzz's sign and axis say little."]}, "run_times": {"this_property": ["r²SCAN+U single point with electric field gradients (76 atoms, 36 k-points, spin-polarised): 6.2 min on 16 vCPUs (AMD EPYC).", "r²SCAN+U single point (76 atoms, 36 k-points, spin-polarised): 8.5 min on 16 vCPUs (AMD EPYC).", "Together these used 3.9 vCPU-hours."]}}